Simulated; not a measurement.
{"step": "Al(C2H5)3Br* → Al(C2H5)2Br* + C2H5*", "face": "Al₃Ti(110)", "about": "Part of a network of reactions for the thermal atomic layer deposition of Al3Ti on itself. The slab was cut from the crystal at rev-vdW-DF2's lattice (a = 3.833, c = 8.610 Å), and is 8.1 Å thick, with its lowest 57% of atoms held and Al outermost. In rev-vdW-DF2 it had the lowest surface energy of 23 endings of 9 low-index faces that aren't polar, each in its smallest cell, at chemical potentials midway between those of the film's equilibria with its two neighbouring solids. In rev-vdW-DF2's tests of this slab with Cl, CO and an adatom, a finer k-mesh than the energies' moved an energy of adsorption by up to 0.03 eV (1.9%), a wider cell (where the site was the same) by 0.007 eV (0.5%), and more held layers by 0.07 eV (4.5%), where the percentages are of those energies' mean size.", "method": "Plane-wave PAW DFT in our DFT code. rev-vdW-DF2 made the structures and vibrations, from starts that learned potentials proposed, and r²SCAN+rVV10, optB88-vdW and RPBE are single points on those structures. optB88-vdW is close kin to rev-vdW-DF2, so their agreement shows little, and RPBE has no dispersion, so it binds large fragments too weakly. A star marks what is adsorbed. Each fragment is alone in its cell on a clean face, where a film that grows is crowded and rough. Energies are electronic, with no zero-point energy unless they say so. The slab is Al66Ti18, with its lowest 48 atoms held, in a cell of 1.40 nm² by 27.5 Å, with a dipole correction. Its k-mesh is 2×2 shifted for structures and 3×3 shifted for energies, which are extrapolated from a Gaussian smearing of 0.2 eV. Each energy had a search for lower electronic states. rev-vdW-DF2's also tested for a magnet, and the other methods have spin only where it found one. Wavenumbers are with the slab held still, so by the reduced mass the stretch of a bond to one of its atoms is too low, by up to about half where that atom is much the lighter. Reactants and products are each at their lowest found, and apart, from runs that aren't among those timed here. Atoms count as bonded within 1.22 times the sum of their covalent radii plus 0.1 Å, and hollows of different stacking aren't told apart.", "search": "The learned potential PET-MAD began 18 scans and 40 guesses with the bonds half made, and refined the lowest, which it also tried at 24 other places. Another learned potential climbed from 32 copies of the lowest tops. DFT tried 2 of the lowest paths, and a lower one may exist. Moves between sites and conformers are taken to be faster than the step. One calculator jumped between all these structures, which is the likely cause of any warning on its trajectory's energy.", "known_errors": ["Against 15 barriers of small molecules on Ru, Rh, Ir and NiAl, derived from measurements (three are those of functionals that match molecular beams, one of them RPBE), the mean absolute error was 0.41 eV (46% of the mean size) in rev-vdW-DF2, 0.50 (55%) in r²SCAN+rVV10, 0.35 (39%) in optB88-vdW and 0.16 (18%) in RPBE. On average rev-vdW-DF2 put the 7 from the gas 0.56 eV (77%) too low, the 5 splittings on the surface 0.29 eV (31%) too low and the 3 recombinations 0.28 eV (22%) too high. In rev-vdW-DF2, 29 differences between them of over 0.2 eV (0.87 on average) were 58% off, and 86% had the right sign. So rev-vdW-DF2 missed our pass mark (0.2 eV and 25%, with differences under 50% off and 85% right in sign). RPBE met it. Trends between faces are barely tested. No measured case had a halogen, a precursor or a large ligand, or was on Mo or a silicide.", "In all 26 whole reactions that were checked against tabulated enthalpies (of metal halides, carbonyls and RuO₄), all four methods put the way from the gaseous precursor to the film too far uphill, by a mean 1.6 to 1.9 eV a molecule (47% to 57% of the mean size). Their spread doesn't show this error, and how it's shared among the steps is unknown.", "A random 162 steps were searched again on PET-MAD alone, about three times as hard and from another seed. In rev-vdW-DF2 its top was over 0.1 eV lower (about 14% of a typical barrier) in 24, and that much higher in 11. Only 10 of the lower ones were converged saddles that lead to the products, and those were at most 0.5 eV lower.", "As a test of the program alone, VASP made r²SCAN+rVV10 single points on the same structures for 1099 steps of smaller fragments without spin. Its barriers differed from our DFT code's by a mean 0.004 eV (0.6% of their mean size), and by at most 0.03."], "outcome": "On the lowest proposed path DFT couldn't converge this step's saddle, so the barrier is only an estimate, which may be too high or too low. The top is no stationary point: DFT relaxed it with its reacting coordinates held where PET-MAD's path was highest, and with springs on any other bond within the adsorbate that was about to part. ", "in_rev-vdW-DF2": {"apart": {"Al(C2H5)3Br*": "Br to 1 Al", "C2H5*": "C to 1 Al"}, "at_the_top": {"bonds_to_the_slab_Å": {"Br2–Al(s)": [2.98], "C17–Al(s)": [2.04]}, "own_bonds_Å": {"Al1–Br2": 2.37, "Al1–C3": 1.96, "C3–C6": 1.54, "Al1–C10": 1.96, "C10–C13": 1.54, "C17–C20": 1.53}, "bader_charge_e": -0.8, "bader_charges_e": {"Al1": 2.17, "Br2": -0.8, "C3": -0.68, "C6": 0.03, "C10": -0.68, "C13": 0.03, "C17": -0.61, "C20": 0.03}, "work_function_eV": {"clean": 4.3, "with_it": 3.95}, "largest_move_of_a_slab_atom_Å": 0.27, "wavenumbers_cm-1": "24i 21i 5 31 36 54 56 71 76 85 90 97 116 127 202 210 228 232 258 267 291 434 546 579 603 630 643 883 891 900 919 928 942 983 985 993 1098 1177 1180 1201 1211 1217 1351 1362 1364 1385 1388 1390 1434 1438 1443 1444 1450 1453 2854 2899 2899 2902 2914 2916 2935 2948 2948 2950 2968 2970 2971 2985 2988", "structure_Å": "Al1 0.00 0.00 4.01; Br2 2.13 0.17 2.99; C3 -0.62 1.75 4.64; H4 -0.06 1.95 5.58; H5 -1.68 1.65 4.94; C6 -0.43 2.91 3.66; H7 -0.77 3.87 4.09; H8 0.62 3.03 3.37; H9 -1.01 2.76 2.73; C10 -0.45 -1.84 4.52; H11 -1.52 -1.86 4.81; H12 0.12 -2.05 5.45; C13 -0.15 -2.92 3.48; H14 0.91 -2.93 3.19; H15 -0.72 -2.76 2.55; H16 -0.41 -3.93 3.84; C17 -2.79 -0.14 2.29; H18 -2.34 -1.12 2.53; H19 -2.03 0.65 2.48; C20 -4.04 0.10 3.14; H21 -4.80 -0.67 2.95; H22 -3.83 0.09 4.23; H23 -4.50 1.08 2.91; Al(s) 2.39 -0.16 0.04; Al(s) -3.02 -0.17 0.27"}}, "notes": ["Al(C2H5)2Br* has no energy, as it relaxed to Al(C2H5)Br* + C2H5*."], "run_times": ["a search for a fragment's poses with the learned potential PET-MAD (107 atoms): 565 s on 16 vCPUs (AMD EPYC).", "a search for a step's saddles with the learned potential PET-MAD (107 atoms): 1,113 s on 16 vCPUs (AMD EPYC).", "rev-vdW-DF2 search for a saddle and its ends in our DFT code, with the learned potential PET-MAD choosing the steps (107 atoms): 3,930 s on 16 vCPUs (Intel Xeon).", "rev-vdW-DF2 relaxation of a slab in our DFT code (84 atoms): 22 s on 16 vCPUs (AMD EPYC).", "rev-vdW-DF2 single point on a slab in our DFT code, with a search for lower electronic states, 3 runs (84 to 107 atoms): 15 to 543 s each on 16 vCPUs (AMD EPYC, Intel Xeon).", "r²SCAN+rVV10 single point on a slab in our DFT code, with a search for lower electronic states, 2 runs (84 to 107 atoms): 85 to 410 s each on 16 vCPUs (AMD EPYC, Intel Xeon).", "optB88-vdW single point on a slab in our DFT code, with a search for lower electronic states, 2 runs (84 to 107 atoms): 29 to 58 s each on 16 vCPUs (AMD EPYC).", "RPBE single point on a slab in our DFT code, with a search for lower electronic states, 2 runs (84 to 107 atoms): 21 to 32 s each on 16 vCPUs (AMD EPYC).", "searches for saddles and their ends with a learned potential, and not DFT (107 atoms): 18 s on one shared H100.", "rev-vdW-DF2 force constants of an adsorbate by finite differences in our DFT code, 4 runs (107 atoms): 365 to 1,194 s each on 16 vCPUs (AMD EPYC, Intel Xeon)."]}